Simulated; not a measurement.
{"formula": "Ag2CO3", "space_group": "P2_1/m", "property": "point defect", "of": {"defect": "Li on Ag's site"}, "method": {"name": "HSE06 supercell at one k-point, with the atoms held where r²SCAN left them after a search in PBEsol, and corrected for its size", "program": "VASP 6.6.1, with our DFT code for the band gap and the permittivities, and pydefect 0.10.1 for the correction"}, "notes": ["VASP then ran HSE06 on one of the defect's structures and on the perfect cell, with the atoms held. Those are the states that were stable in r²SCAN or might become so, and the hybrid hasn't tested any other charge. The valence-band top is the perfect cell's highest level, moved by r²SCAN's step from its k-point to the true top, and the gap of 1.9 eV is HSE06's by our DFT code.", "An electron that might trap itself beside it wasn't sought. Only the nearest neighbours are listed, so longer bonds may be left out.", "The remaining notes are on the crystal's structure and ground state.", "r²SCAN puts Cu's and Ag's filled d levels too high, so such a compound's gap is typically 0.8 to 1.5 eV too narrow, and can close."], "caution": "Some of these results are doubtful; see the notes after them.", "values": {"host_band_gap_eV": 1.88, "stable_charges": [0], "transition_levels": []}, "structure": {"cell": {"a": 3.182, "b": 9.643, "c": 4.901, "beta": 93.57}, "sites": [["Ag", "4f", 0.2359, 0.0716, 0.2007], ["C", "2e", 0.7958, 0.25, 0.715], ["O", "2e", 0.9721, 0.25, 0.9607], ["O", "4f", 0.2915, 0.6348, 0.4066]], "relaxed_in": "r²SCAN", "starting_structure": "a measured one from the Crystallography Open Database"}, "ground_state": {"method": "r²SCAN", "program": "our DFT code", "energy_above_hull_meV_per_atom": 0, "magnetic_order": "none"}, "notes_on_the_results": {"notes": ["Charges from +2 to −2 were calculated, in a supercell of 72 atoms whose images lie 9.8 Å apart. There, at one mean-value k-point, away from Γ, VASP relaxed 15 defect structures with PBEsol, and then, with r²SCAN, the best at each charge that the defect held. A relaxation stops, often at its first step in the second functional, once it is predicted to gain under 4 meV more in the first or 8 meV in the second, and that gain is counted. One that runs out of steps may have up to 50 meV left. The size correction (after Kumagai and Oba) uses a static permittivity taken as 8.9 to 16.7 by axis. In our DFT code's perturbation theory with r²SCAN a polar vibration is too near zero in frequency to fix the permittivity, and that vibration is taken as real and very soft.", "The defect is neutral at every Fermi level, with no level found in the gap. No positive state was found to be stable in the gap. No negative state was found to be stable in the gap.", "Counting from the valence-band top, the study from r²SCAN's energies, in the same gap, has no level in the gap.", "At a charge of 0, it has 4 O at 1.99 to 2.18 Å, where Ag had 4 O at 2.22 to 2.70 Å, and lies 0.6 Å off the site."], "on_the_method": {"known_error": "This sort of defect wasn't checked systematically, but donors' levels deeper than 0.1 eV were 0.3 eV from measured ones on average, and anion vacancies' 0.5 eV."}}, "run_times": {"this_property": ["Our DFT code, r²SCAN single point (12 atoms, 56 k-points): 8 s on 4 vCPUs (Intel Xeon 6975P-C).", "Our DFT code, HSE06 single point with band energies (12 atoms, 108 k-points, bands at 5 k-points): 65 s on 16 vCPUs (AMD EPYC).", "Our DFT code, r²SCAN single point with band energies (12 atoms, 135 k-points, bands at 4 k-points): 7 s on 4 vCPUs (Intel Xeon).", "Our DFT code, r²SCAN DFPT Γ-point phonons, permittivity and Born charges with their ground state (12 atoms, 96 k-points, further k-points of its own for the field's response): 5.8 min on 4 vCPUs (Intel Xeon Platinum 8375C).", "Our DFT code, r²SCAN DFPT Γ-point phonons with their ground state (12 atoms, 432 k-points): 5 s on one H100 GPU.", "pydefect, finite-size charge corrections, 12 runs: 2 to 3 s each on 4 vCPUs (AMD EPYC), summing to 29 s.", "Its runs, timed or not, include those on the perfect crystal, and the semilocal search for the defect's structures."]}}